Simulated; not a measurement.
{"series": "the O vacancy in a stack of Hf₀.₅Zr₀.₅O₂/SiO₂ on Si(001), by its depth at interface 3, the second interface of SiO₂ with Hf₀.₅Zr₀.₅O₂", "what_changes": "its depth, and with it the local bonds and strain, and the potential of any built-in field, which in a glass is an accident of this small cell", "about": "These values are gathered from the members' own records, and the series may have further members that aren't given here. A pair of members is compared in the methods that have both. The methods disagree on it if two put it in opposite orders, each by more than any stated margin, and it's otherwise too close to tell if one is within that margin. Signs are counted likewise. A percentage is null where the mean size is within the margin. Agreement between methods doesn't show that they're right.", "quantities": [{"quantity": "the level +2/+1, in eV over the valence edge of Si"}, {"quantity": "the level +2/0, in eV over the valence edge of Si"}, {"quantity": "the level +1/0, in eV over the valence edge of Si"}, {"quantity": "the formation energy of charge +2, in eV, with atoms exchanged with their elements and the Fermi level at the valence edge of Si"}, {"quantity": "the formation energy of charge +1, in eV, with atoms exchanged with their elements and the Fermi level at the valence edge of Si"}, {"quantity": "the formation energy of charge 0, in eV, with atoms exchanged with their elements", "methods_and_checks": ["Plane-wave PAW DFT, with waves that fade out about a cutoff of 510 eV and end at 561, the one k-point (¼, ¼, ¼) and 0.01 eV of Gaussian smearing. The meta-GGA r²SCAN and the screened hybrid HSE06 each relaxed all the atoms, at a fixed lattice. Each cell is a periodic stack of 200 to 350 atoms or so, and a charge's images are corrected for in a model of layered dielectrics. Each charge has the lowest form that a search found near that site with the charge kept at the defect. Where a level lies outside the stack's gap, one of its charges is only metastable, and may lie several eV over a form that gives its carrier to the bands. A layer's band edges are calculated apart, in the same functional on a k-mesh, and lined up by the potential at its inner atoms. They are the bulk material's, and lack a thin layer's confinement, though a monolayer's are those of the lone sheet. A crystal's have r²SCAN's shift from spin–orbit coupling, which nothing else has, and a glass's lie in the tails of its bands. Against 10 measured levels of dangling bonds at Si and SiC under SiO₂, HSE06 was 0.58 eV off on average (28% of the gap). That failed our check, as it did no better between like cases than predicting no change. On Si its +1/0 levels were on average 0.31 eV too low (28%), and its 0/−1 levels 0.13 eV too high (12%). On SiC those of a C adatom over a second-layer C, which may not be the measured centre, were 2.01 eV too high (62%). Against 46 measured levels of main-group defects in bulk crystals, placed in the middle of such stacks' channels, HSE06 gave a value for 43, and was 0.13 eV off on average (7% of the gap). That missed our marks, but beat predicting no change between like cases. Against 24 measured levels of transition metals placed likewise, HSE06 was 0.18 eV off on average (13% of the gap). That passed our check. Against 9 measured levels in insulators, which are less surely assigned, HSE06 gave a value for 7, and was 0.54 eV off on average (8% of the insulator's calculated gap), mostly too low. That missed our marks, but beat predicting no change between like cases. Against 36 measured valence offsets at insulators, HSE06 was 0.73 eV off on average (36% of their size), mostly too low. That missed our marks, but beat predicting no change between like cases. HSE06's isotropic hyperfine couplings were a median of 22% from 9 measured ones. That missed our marks, but beat predicting no change between like cases. No vacancy was annealed. An ionic glass can close up around an ionised one, so charge +2 may reach lower forms, which would raise its levels. In two bulk cells of amorphous IGZO, anneals gained 0.5 to 0.9 eV, though much of that may have been the glass's own ageing."], "members": [{"member": "4.7 Å into the amorphous Hf₀.₅Zr₀.₅O₂ from interface 3, the second interface of SiO₂ with Hf₀.₅Zr₀.₅O₂ (at O193, which was bonded to two Hf and one Zr)", "note": "In HSE06 these atoms have left their sites in the clean stack, by up to 2.2 Å: in charge +2 and +1, Hf204. The energies and levels of such a charge include that rearrangement. In charge +1 the atoms ended in different forms in HSE06 and r²SCAN, so part of their difference is one of structure. In HSE06's charge +2 the stack has rebonded well beyond the defect, and an atom over 5 Å away has moved by over 1 Å. Its energy and levels include that rearrangement. In HSE06's charge +2 and +1 the atoms that have moved or rebonded reach nearly or right across the cell, so that form may need its own periodic images. A cell of twice the area gave no check of it.", "HSE06": 6.39, "HISS": 6.75, "r²SCAN": 6.64}, {"member": "3.7 Å into the amorphous Hf₀.₅Zr₀.₅O₂ from interface 3, the second interface of SiO₂ with Hf₀.₅Zr₀.₅O₂ (at O247, which was bonded to two Hf and one Zr)", "note": "In a cell of twice the area, charge +1 relaxed to other bonds, which is part of its change there.", "HSE06": 6.21, "HISS": 6.6, "r²SCAN": 6.44}, {"member": "2.8 Å into the amorphous Hf₀.₅Zr₀.₅O₂ from interface 3, the second interface of SiO₂ with Hf₀.₅Zr₀.₅O₂ (at O146, which was bonded to three Zr and one Hf)", "note": "In HSE06's charge +2 every held start rebonded, so that the defect left the site at which it was made, or spread into the glass. A level to a charge that stayed includes that rearrangement, which needn't be undone when the carrier returns.", "HSE06": 6.05, "HISS": 6.49, "r²SCAN": 6.29}, {"member": "1.8 Å into the amorphous Hf₀.₅Zr₀.₅O₂ from interface 3, the second interface of SiO₂ with Hf₀.₅Zr₀.₅O₂ (at O240, which was bonded to one Hf and one Si)", "note": "In charge +2 the atoms ended in different forms in HSE06 and r²SCAN, so part of their difference is one of structure.", "HSE06": 5.35, "HISS": 5.72, "r²SCAN": 5.53}, {"member": "0.9 Å into the amorphous Hf₀.₅Zr₀.₅O₂ from interface 3, the second interface of SiO₂ with Hf₀.₅Zr₀.₅O₂ (at O159, which was bonded to two Zr and one Si)", "note": "In HSE06's charge +2 the stack has rebonded well beyond the defect, and an atom over 5 Å away has moved by over 1 Å. Its energy and levels include that rearrangement.", "HSE06": 5.88, "HISS": 6.36, "r²SCAN": 6.09}, {"member": "0.1 Å into the amorphous Hf₀.₅Zr₀.₅O₂ from interface 3, the second interface of SiO₂ with Hf₀.₅Zr₀.₅O₂ (at O280, which was bonded to one Si and one Zr)", "HSE06": 5.76, "HISS": 6.2, "r²SCAN": 5.91}, {"member": "0.1 Å into the amorphous SiO₂ from interface 3, the second interface of SiO₂ with Hf₀.₅Zr₀.₅O₂ (at O184, which was bonded to two Hf and one Zr)", "HSE06": 5.92, "HISS": 6.29, "r²SCAN": 6.16}, {"member": "0.4 Å into the amorphous SiO₂ from interface 3, the second interface of SiO₂ with Hf₀.₅Zr₀.₅O₂ (at O186, which was bonded to one Hf, one Si and one Zr)", "note": "A cell of twice the area moves HSE06's energy of charge +2 by -0.16 eV, so the values aren't converged to better than that. In a cell of twice the area, charge +1 relaxed to other bonds, which is part of its change there.", "HSE06": 5.49, "HISS": 5.92, "r²SCAN": 5.7}, {"member": "0.8 Å into the amorphous SiO₂ from interface 3, the second interface of SiO₂ with Hf₀.₅Zr₀.₅O₂ (at O145, which was bonded to one Hf, one Si and one Zr)", "note": "In HSE06's charge 0 a neighbouring O has moved into the vacant site and left its own, which makes another defect. So a level between such a charge and another joins two different defects. A cell of twice the area moves HSE06's energy of charge +2 by -0.21 eV and 0 by -0.18 eV, so the values aren't converged to better than that.", "HSE06": 5.2, "HISS": 5.6, "r²SCAN": 5.43}, {"member": "1.7 Å into the amorphous SiO₂ from interface 3, the second interface of SiO₂ with Hf₀.₅Zr₀.₅O₂ (at O209, which was bonded to two Si)", "note": "A cell of twice the area moves HSE06's energy of charge +2 by +0.17 eV, so the values aren't converged to better than that.", "HSE06": 5.76, "HISS": 6.21, "r²SCAN": 5.92}, {"member": "2.3 Å into the amorphous SiO₂ from interface 3, the second interface of SiO₂ with Hf₀.₅Zr₀.₅O₂ (at O223, which was bonded to two Si)", "note": "In HSE06's charge +2 the stack has rebonded well beyond the defect, and an atom over 5 Å away has moved by over 1 Å. Its energy and levels include that rearrangement. In a cell of twice the area, charge +1 relaxed to other bonds, which is part of its change there. In HSE06's charge +2 the atoms that have moved or rebonded reach nearly or right across the cell, so that form may need its own periodic images. ", "HSE06": 5.64, "HISS": 6.05, "r²SCAN": 5.8}, {"member": "2.6 Å into the amorphous SiO₂ from interface 3, the second interface of SiO₂ with Hf₀.₅Zr₀.₅O₂ (at O155, which was bonded to one Hf and one Si)", "HSE06": 6.22, "HISS": 6.64, "r²SCAN": 6.41}], "agreement": {"margin": 0.05, "all methods": {"on_each_member's_sign": {"agree": 12, "disagree": 0}, "on_each_pair's_order": {"agree": 63, "disagree": 1, "too_close_to_tell": 2}}, "HISS against HSE06": {"on_each_member's_sign": {"agree": 12, "disagree": 0}, "on_each_pair's_order": {"agree": 63, "disagree": 0, "too_close_to_tell": 3}, "mean_difference": 0.413, "mean_absolute_difference_as_percent_of_the_mean_size": 7.1, "mean_absolute_difference_in_changes_between_members_as_percent_of_their_mean_size": 10.1}, "r²SCAN against HSE06": {"on_each_member's_sign": {"agree": 12, "disagree": 0}, "on_each_pair's_order": {"agree": 63, "disagree": 0, "too_close_to_tell": 3}, "mean_difference": 0.204, "mean_absolute_difference_as_percent_of_the_mean_size": 3.5, "mean_absolute_difference_in_changes_between_members_as_percent_of_their_mean_size": 9.6}}}]}